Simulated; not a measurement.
{"formula": "CsSr2PuCl8", "space_group": "Pmmm", "property": "relaxed structure and formation energy", "method": {"name": "r²SCAN+rVV10", "program": "dft", "known_error": "On compounds of Pa to Cm in our tests, with or without rVV10, it missed over 50 measured formation enthalpies by 0.07 to 0.08 eV per atom and 147 volumes by 2.2% on average."}, "notes": ["A learned potential took the relaxation's first steps, and DFT finished it. No distortion of lower symmetry was looked for, except any that an order of spins or orbitals brings, so the crystal may be unstable against one.", "The values with spin–orbit coupling rest on a further run, with no atom moved and the spins started along c. All the others leave it out. With Pa to Cm we haven't tested the coupling's effect on the formation energy against measurement, and it can differ much between functionals and between programs.", "The hull is built from a list of measured and predicted phases of these elements, in the same method. Most of those were relaxed by a learned potential and then loosely by DFT, which in a few left the potential's cell as it was.", "In our tests the cohesive energies of Th to Cm missed by up to 1 eV per atom.", "The density takes Pu's mass number as 244.", "A label such as Cl1 counts that element's sites, in the structure's order.", "Our list of phases has no other structure of this formula, so none was compared.", "A partly filled 5f shell has several states in r²SCAN, and a calculation can end in one that is up to 0.1 eV per atom above the lowest, with another gap and another ranking of the magnetic orders.", "The moments on plutonium are the spins alone, without the orbital moment, which opposes the spin and is usually as large or larger. The real moments on plutonium, and their order, may be quite different, or they may vanish. With five 5f electrons plutonium's real moment is about 1 μB at most, and with six it is zero, so a larger spin here doesn't mean a larger real moment.", "Plutonium has no stable isotope, so this crystal is radioactive.", "r²SCAN+rVV10 can choose the wrong magnetic order, or give one to a crystal that really has none."], "caution": "Some of these results are doubtful; see the notes after them.", "values": {"formation_energy_eV_per_atom": -2.639, "energy_above_hull_meV_per_atom": 70, "cohesive_energy_eV_per_atom": 4.21, "band_gap_eV": 0.94, "gap_is_direct": false, "least_direct_gap_eV": 0.97, "density_g_per_cm3": 3.9, "volume_Å3_per_atom": 29.62, "magnetic_order": "ferromagnetic", "kind_of_order_is_decided_in_this_method": false, "net_moment_μB_per_formula_unit": 5.0, "formation_energy_with_spin_orbit_eV_per_atom": -2.628, "band_gap_with_spin_orbit_eV": 0.84, "dimensions_of_bonding": 3, "is_polar": false, "nearest_neighbours_Å": {"Pu–Cl": 2.79, "Sr–Cl": 2.9, "Cs–Cl": 3.23}, "neighbours": {"Cs": "8 Cl (4 at 3.23 and 4 at 3.36 Å) [CsCl₈ cube]", "Sr": "8 Cl (2 at 2.90, 4 at 3.10 and 2 at 3.15 Å) [SrCl₈ cube]", "Pu": "8 Cl (4 at 2.79 and 4 at 3.02 Å) [distorted PuCl₈ cube]", "Cl1": "2 Sr at 2.90 Å (112° apart) and 2 Cs at 3.23 Å", "Cl2": "2 Pu at 3.02 Å and 2 Sr at 3.15 Å", "Cl3": "1 Pu at 2.79 Å, 2 Sr at 3.10 Å and 1 Cs at 3.36 Å"}, "lowest_mixture_of_other_formulas": [{"formula": "CsSr2Cl5", "space_group": "P2_1/c", "share_of_atoms": 0.667, "formation_energy_eV_per_atom": -2.806, "structure_is_by_analogy": true}, {"formula": "PuCl3", "space_group": "P6_3/m", "share_of_atoms": 0.333, "formation_energy_eV_per_atom": -2.514, "structure_is_from": "the Materials Project"}], "energy_above_that_mixture_meV_per_atom": 70}, "structure": {"cell": {"a": 5.117, "b": 7.156, "c": 9.707}, "sites": [["Cs", "1a", 0, 0, 0], ["Sr", "2t", 0.5, 0.5, 0.2479], ["Pu", "1c", 0, 0, 0.5], ["Cl", "2o", 0.5, 0.2751, 0], ["Cl", "2p", 0.5, 0.2232, 0.5], ["Cl", "4u", 0, 0.262, 0.2872]], "relaxed_in": "r²SCAN+rVV10", "before_relaxation": {"source": "a calculated one from the Alexandria database", "space_group": "P2/m", "cell": {"a": 6.776, "b": 9.299, "c": 6.823, "beta": 90.39}, "sites": [["Cs", "1a", 0, 0, 0], ["Sr", "2l", 0.5, 0.2501, 0.5], ["Pu", "1b", 0, 0.5, 0], ["Cl", "2m", 0.401, 0, 0.7286], ["Cl", "2n", 0.3203, 0.5, 0.7371], ["Cl", "4o", 0.1607, 0.2984, 0.24]]}}, "notes_on_the_results": {"notes": ["The lowest orders that were compared lie within 1 meV per magnetic atom of each other, so in this method the crystal would order only below about 10 K, if at all, unless other pairs of spins couple more strongly.", "The crystal's relaxation moved far from the starting structure.", "The crystal's relaxation began in space group P2/m with 12 atoms in the primitive cell, and ended within 0.03 Å of the higher symmetry of space group Pmmm.", "Through its 8 Cl, Sr shares edges with 4 Sr and 4 Pu. Through its 8 Cl, Pu shares edges with 8 Sr and 2 Pu. That count leaves out Cs.", "The formation energy is relative to bcc Cs, fcc Sr (ferromagnetic in r²SCAN+rVV10, unlike the real metal; the moments lower that metal by about 8 meV per Sr atom), distorted δ-Pu (not its usual form, antiferromagnetic in r²SCAN+rVV10, unlike the real metal) and Cl₂ molecules.", "The magnetic order is undecided, since the lowest states are too close to rank with confidence.", "The band gap is indirect, from the zone-boundary point k = (0, 0.5, 0) to the zone-boundary point k = (0.5, 0, 0). Both edges of the gap belong to the majority spin. The least direct gap within one spin lies at the zone-boundary point k = (0, 0, 0.5). r²SCAN puts the filled 5f levels of plutonium too high and the empty ones too low, so the real gap may be much wider than r²SCAN's, as it was by 1.5 to 2 eV in our tests of three dioxides. Here k is in the reciprocal axes of the conventional cell."]}, "run_times": {"relaxation_and_ground_state": ["The learned potential PET-OMat, first guess at the structure, which DFT may not use (12 atoms): 12 s on 4 vCPUs (AMD EPYC).", "r²SCAN+rVV10 single point, 3 runs (12 atoms, spin-polarised): from 74 s (32 k-points, light settings) to 3.1 min (24 k-points) on 4 vCPUs (Intel Xeon), summing to 5.9 min.", "r²SCAN+rVV10 single point, 14 runs (spin-polarised): from 30 s (24 atoms, 16 k-points, light settings) to 81 s (24 atoms, 24 k-points, light settings) on 16 vCPUs (Intel Xeon), summing to 12 min.", "r²SCAN+rVV10 relaxation, 6 runs (spin-polarised): from 35 s (12 atoms, 108 k-points, 2 steps) to 15 min (12 atoms, 24 k-points, 18 steps) on 16 vCPUs, summing to 30 min.", "r²SCAN+rVV10 single point with band energies, 3 runs (12 atoms, spin-polarised): from 42 s (36 k-points, bands at 17 k-points) to 1.7 min (120 k-points, bands at 128 k-points) on 16 vCPUs (Intel Xeon), summing to 3.5 min.", "r²SCAN+rVV10+SOC single point with band energies (12 atoms, 36 k-points, bands at 17 k-points): 80 s on 16 vCPUs (AMD EPYC).", "Together these used 13 vCPU-hours."]}}